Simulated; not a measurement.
{"formula": "Y2MgSnO6", "space_group": "R3", "property": "Raman spectrum", "method": {"name": "harmonic modes at Γ, from force constants, Born charges and Raman tensors by perturbation theory in r²SCAN, with Placzek's formula for a powder's areas at 532 nm and 300 K, off resonance", "program": "The DFT code, with our own scripts for the modes, their symmetries and their areas", "known_error": "In our tests on 40 insulators, half of 110 measured Raman lines were met within 1.4%, and nine in ten within 7%; the line of largest area was the one that is measured strongest in 8 of 10 crystals (whose spectra we took from memory), and no efficiency was set against a measured one."}, "notes": ["Strongest means of largest area. Widths aren't calculated, and a narrow line may stand taller.", "Only a few kinds of bond are examined in naming a mode's motion, so it may also stretch others.", "Stability away from Γ wasn't calculated.", "The values leave out spin–orbit coupling.", "The remaining notes are on the crystal's structure and ground state.", "The gap in r²SCAN is typically 20 to 30% too narrow, by our tests."], "structure": {"cell": {"a": 5.532, "c": 14.169}, "sites": [["Y", "3a", 0, 0, 0], ["Y", "3a", 0, 0, 0.5001], ["Mg", "3a", 0, 0, 0.2222], ["Sn", "3a", 0, 0, 0.7188], ["O", "9b", 0.0628, 0.3497, 0.7886], ["O", "9b", 0.0645, 0.7068, 0.2894]], "relaxed_in": "r²SCAN", "starting_structure": "a calculated one from the Alexandria database"}, "values": {"lines_allowed_by_symmetry": 18, "strongest_line_cm-1": 639, "strongest_line_percent_of_area": 33, "strongest_line_efficiency_1e-9_per_cm_per_sr": 76, "total_efficiency_1e-9_per_cm_per_sr": 230, "lines": [{"frequency_cm-1": 160, "symmetry": "A", "area_percent_of_strongest": 14, "kinetic_energy_and_motion": "Y 78%, Sn 19%"}, {"frequency_cm-1": 189, "symmetry": "E", "area_percent_of_strongest": "<1", "kinetic_energy_and_motion": "Y 79%"}, {"frequency_cm-1": 206, "symmetry": "A", "area_percent_of_strongest": 19, "kinetic_energy_and_motion": "Y 66%, O 17%"}, {"frequency_cm-1": 218, "symmetry": "E", "area_percent_of_strongest": 15, "kinetic_energy_and_motion": "Y 55%, Sn 28%"}, {"frequency_cm-1": 265, "symmetry": "E", "area_percent_of_strongest": 19, "kinetic_energy_and_motion": "O 89%"}, {"frequency_cm-1": 300, "symmetry": "A", "area_percent_of_strongest": 2, "kinetic_energy_and_motion": "O 67%, Sn 23%"}, {"frequency_cm-1": 301, "symmetry": "E", "area_percent_of_strongest": 19, "kinetic_energy_and_motion": "O 70%"}, {"frequency_cm-1": 327, "symmetry": "A", "area_percent_of_strongest": 3, "kinetic_energy_and_motion": "Mg 73%; stretches Mg–O"}, {"frequency_cm-1": 337, "symmetry": "E", "area_percent_of_strongest": 6, "kinetic_energy_and_motion": "Mg 67%, O 25%; stretches Mg–O"}, {"frequency_cm-1": 378, "symmetry": "A", "area_percent_of_strongest": 4, "kinetic_energy_and_motion": "O 96%"}, {"frequency_cm-1": 386, "symmetry": "E", "area_percent_of_strongest": 9, "kinetic_energy_and_motion": "O 86%"}, {"frequency_cm-1": 396, "symmetry": "A", "area_percent_of_strongest": 19, "kinetic_energy_and_motion": "O 95%"}, {"frequency_cm-1": 451, "symmetry": "E", "area_percent_of_strongest": 18, "kinetic_energy_and_motion": "O 90%"}, {"frequency_cm-1": 479, "symmetry": "E", "area_percent_of_strongest": 43, "kinetic_energy_and_motion": "O 99%"}, {"frequency_cm-1": 521, "symmetry": "A", "area_percent_of_strongest": 5, "kinetic_energy_and_motion": "O 97%"}, {"frequency_cm-1": 555, "symmetry": "A", "area_percent_of_strongest": 4, "kinetic_energy_and_motion": "O 98%; stretches Sn–O"}, {"frequency_cm-1": 581, "symmetry": "E", "area_percent_of_strongest": 8, "kinetic_energy_and_motion": "O 96%; stretches Sn–O"}, {"frequency_cm-1": 639, "symmetry": "A", "area_percent_of_strongest": 100, "kinetic_energy_and_motion": "O 100%; stretches Sn–O"}], "optical_modes_by_where_symmetry_allows_them": {"Raman and infrared": "9A + 9E"}, "mean_electronic_permittivity": 3.8}, "ground_state": {"method": "r²SCAN", "program": "dft", "energy_above_hull_meV_per_atom": 67, "magnetic_order": "none"}, "notes_on_the_results": {"notes": ["In the vibration at 639 cm⁻¹, with the largest move of an atom taken as 0.1 Å, the first-order changes of length include +0.07 to +0.10 Å for Sn–O (2.04 to 2.11 Å long, and changing most at 2.04), −0.08 to −0.07 Å for Mg–O (2.06 to 2.17 Å long) and −0.04 to +0.01 Å for Y–O (2.23 to 2.38 Å long, and changing most at 2.24).", "For the three strongest lines, the sites with at least 15% of the kinetic energy are: O1 (64%) and O2 (36%) in the A line at 639 cm⁻¹; O2 (64%) and O1 (35%) in the E line at 479 cm⁻¹; O1 (45%) and O2 (44%) in the E line at 265 cm⁻¹. An element's sites are numbered in the structure's order.", "Polar modes are given at their transverse frequencies, with only the Raman area that is scattered within about 15 cm⁻¹ of those. Their longitudinal and oblique waves scatter at other frequencies, up to 669 cm⁻¹, and are left out of the lines, the total and the shares."]}, "run_times": {"this_property": ["r²SCAN DFPT Γ-point phonons, permittivity and Born charges with their ground state (10 atoms, 4×4×4 k-mesh, further k-points of its own for the field's response): 14 s on 16 vCPUs (AMD EPYC).", "r²SCAN DFPT Raman tensors and χ⁽²⁾ with their ground state (10 atoms, 3×3×3 k-mesh, 4×4×4 k-mesh for the density and further k-points of its own for the field's response): 17 s on 16 vCPUs (AMD EPYC).", "Together these used 8.3 vCPU-minutes."]}}